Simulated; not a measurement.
{"formula": "CaIrGa3Al", "space_group": "Pmma", "property": "relaxed structure and formation energy", "method": {"name": "r²SCAN", "program": "dft", "known_error": "On alloys and other crystals with few anions or none in our tests, it missed measured formation enthalpies by 0.05 eV per atom and volumes by 1.5% on average. Its competing phases and elements may have used any of our builds. Put on one zero, their energies agreed within 0.13 meV per atom in nine of ten, but about one magnetic run in fifty ended in another state."}, "notes": ["A learned potential took the relaxation's first steps, and DFT finished it. No distortion of lower symmetry was looked for, except any that an order of spins or orbitals brings, so the crystal may be unstable against one.", "The values with spin–orbit coupling rest on a further run, with no atom moved. All the others leave it out.", "The hull is built from a list of measured and predicted phases of these elements, in the same method. Most of those were relaxed by a learned potential and then loosely by DFT, which in a few left the potential's cell as it was.", "In our tests the cohesive energies of 22 transition metals missed by 0.4 eV per atom on average, and a compound carries its elements' errors in proportion.", "The states at the Fermi level are averaged over about 0.1 eV.", "A label such as Ga1 counts that element's sites, in the structure's order.", "The formation energy is relative to fcc Ca, fcc Ir, α-Ga and fcc Al.", "Our list of phases has no other structure of this formula, so none was compared."], "structure": {"cell": {"a": 7.948, "b": 4.001, "c": 6.926}, "sites": [["Ca", "2e", 0.25, 0, 0.3864], ["Ir", "2e", 0.25, 0, 0.8113], ["Ga", "2a", 0, 0, 0], ["Ga", "4j", 0.0556, 0.5, 0.6903], ["Al", "2f", 0.25, 0.5, 0.0421]], "relaxed_in": "r²SCAN", "before_relaxation": {"source": "a calculated one from the Open Quantum Materials Database", "space_group": "Pmma", "cell": {"a": 8.011, "b": 4.018, "c": 6.991}, "sites": [["Ca", "2e", 0.25, 0, 0.3863], ["Ir", "2e", 0.25, 0, 0.8103], ["Ga", "2a", 0, 0, 0], ["Ga", "4j", 0.0556, 0.5, 0.6884], ["Al", "2f", 0.25, 0.5, 0.0443]]}}, "values": {"formation_energy_eV_per_atom": -0.569, "energy_above_hull_meV_per_atom": 103, "cohesive_energy_eV_per_atom": 4.12, "band_gap_eV": 0.0, "states_at_fermi_level_per_eV_per_atom": 0.2, "unenhanced_sommerfeld_coefficient_mJ_per_K2_per_mol_of_atoms": 0.48, "density_g_per_cm3": 7.06, "volume_Å3_per_atom": 18.36, "magnetic_order": "none", "formation_energy_with_spin_orbit_eV_per_atom": -0.562, "band_gap_with_spin_orbit_eV": 0.0, "states_at_fermi_level_with_spin_orbit_per_eV_per_atom": 0.21, "dimensions_of_bonding": 3, "is_polar": false, "nearest_neighbours_Å": {"Ir–Ga": 2.38, "Ir–Al": 2.56, "Ca–Ir": 2.94}, "neighbours": {"Ca": "1 Ir at 2.94 Å, 2 Al at 3.11 Å and 10 Ga (4 at 3.19, 4 at 3.29 and 2 at 3.33 Å)", "Ir": "6 Ga (2 at 2.38 and 4 at 2.66 Å), 2 Al at 2.56 Å and 1 Ca at 2.94 Å", "Ga1": "2 Ir at 2.38 Å (180° apart), 4 Al at 2.83 Å, 4 Ga at 2.97 Å and 2 Ca at 3.33 Å [distorted cuboctahedron]", "Ga2": "2 Ir at 2.66 Å, 4 Ga (1 at 2.78, 2 at 2.97 and 1 at 3.09 Å), 2 Al at 2.89 and 3.06 Å and 4 Ca (2 at 3.19 and 2 at 3.29 Å)", "Al": "2 Ir at 2.56 Å (103° apart), 8 Ga (4 at 2.83, 2 at 2.89 and 2 at 3.06 Å) and 2 Ca at 3.11 Å [distorted cuboctahedron]"}, "lowest_mixture_of_other_formulas": [{"formula": "CaGa4", "space_group": "I4/mmm", "share_of_atoms": 0.417, "formation_energy_eV_per_atom": -0.422, "structure_is_from": "the Materials Project"}, {"formula": "IrAl", "space_group": "Pm-3m", "share_of_atoms": 0.333, "formation_energy_eV_per_atom": -1.037, "structure_is_from": "the Materials Project"}, {"formula": "CaGa2", "space_group": "P6_3/mmc", "share_of_atoms": 0.25, "formation_energy_eV_per_atom": -0.601, "structure_is_from": "the Materials Project"}], "energy_above_that_mixture_meV_per_atom": 103}, "notes_on_the_results": {"notes": ["No moments survive from a start with parallel spins."]}, "run_times": {"relaxation_and_ground_state": ["The learned potential PET-MAD, first guess at the structure, which DFT may not use (12 atoms): 11 s on 4 vCPUs (Intel Xeon).", "r²SCAN single point, 4 runs (12 atoms): from 12 s (160 k-points, light settings) to 21 s (400 k-points) on 4 vCPUs, summing to 66 s.", "r²SCAN relaxation, 2 runs (12 atoms): 15 s (400 k-points, 4 steps) and 21 s (168 k-points, 7 steps) on 16 vCPUs (Intel Xeon).", "r²SCAN single point with band energies (12 atoms, 224 k-points, bands at 198 k-points): 16 s on 16 vCPUs (Intel Xeon).", "r²SCAN single point with density of states (12 atoms, 108 k-points, 864-point k-mesh for the density of states): 16 s on 16 vCPUs (Intel Xeon).", "r²SCAN+SOC single point with density of states (12 atoms, 108 k-points, 864-point k-mesh for the density of states): 26 s on 16 vCPUs (AMD EPYC).", "Together these used 30 vCPU-minutes."]}}